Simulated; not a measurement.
{"formula": "Sr3Ru2O7", "space_group": "Ccce", "property": "barrier to an atom's migration", "of": {"atom": "O", "mechanism": "vacancy", "path": "the easiest that leads in all three directions"}, "method": {"name": "r²SCAN in a supercell, on paths from nudged elastic bands in the learned potential PET-OMat", "program": "The DFT code, with UPET 0.3.1 and ASE 3.30 for the paths"}, "notes": ["The barrier is the least energy, above the lowest form of one isolated vacancy, at which the hops that were found join into one network in three directions. The energy to make the vacancy, its binding to other defects, and zero-point motion are left out.", "The supercell has 96 atoms and repeats every 7.8 Å, with the crystal's lattice held. The vacancy is neutral, since the crystal comes out as a metal. If the real one has a gap, its vacancy may be charged, and have another barrier.", "The potential's own figures come from structures that the learned potential PET-OMat relaxed and DFT didn't. The potential was trained on PBE.", "Within one search, any second potential only recalculates the energies, with no atom moved, and its figures aren't given here.", "An element's sites are numbered in the order in which the structure lists them.", "The search follows a limited number of forms and hops, and can miss a lower path.", "Fixed settings of the search for hops, unless a run says otherwise: BFGS relaxes the defect's forms to 0.015 eV/Å or for 150 steps, whichever comes first. Each hop is first relaxed halfway along, in up to 5 of the roomiest ways past the atoms in between. Only hops that may bear on a barrier, and a few more, get a band, by one of those ways. Another way gets one only if its middle lies below that band's top, so a lower way can be missed. A band starts with 5 to 9 images between its ends, and has springs of 1 eV/Å² and the improved tangent. FIRE moves it to 0.3 eV/Å or for 25 steps, and then, with its top image climbing and looser limits for the others, to 0.04 eV/Å or for 80 steps. A band that passes a resting place is split there. A top image that hasn't settled is then moved on its own, by BFGS. A hop is given up if its ends relax to other places, if over 0.12 eV/Å is left on its top image, or if an atom jumps over 2.2 Å between images. In a larger cell BFGS relaxes each form and saddle to 0.01 eV/Å or for 110 steps, with a saddle kept from moving along its band. Any band still running 120 minutes into the search is stopped, and so is any relaxation at 180 minutes.", "Fixed settings of DFT's correction of a hop: it takes up to 10 quasi-Newton steps, which start from the potential's force constants and move no atom over 0.2 Å. They end once the next is predicted to change the energy by under 0.02 eV, or 0.06 after the last that is allowed, and that change is added. A saddle whose first forces reach 0.15 eV/Å (rms) is also tested by a step off it, if any step is left.", "The remaining notes are on the crystal's structure and ground state.", "Without a U, r²SCAN can turn an insulating oxide or halide with moments into a metal.", "r²SCAN can give a metal moments that are too large, or that the real one lacks, and can choose the wrong order."], "caution": "Some of these results are doubtful; see the notes after them.", "values": {"barrier_in_all_three_directions_eV": 3.15, "hops_calculated_in_DFT": [{"between": "O2 and O2", "length_Å": 3.59, "direction": "in the ab plane", "saddle_above_the_lowest_form_eV": 3.15}, {"between": "O2 and O2", "length_Å": 3.59, "direction": "in the bc plane", "saddle_above_the_lowest_form_eV": 3.16}], "energy_above_the_lowest_form_eV": {"O3": 0.0, "O1": 0.45}, "neighbours_of_the_moving_atom": {"at_the_limiting_saddle": "3 Sr at 2.28 to 2.63 Å, 1 more Sr at 2.67 Å and 4 O at 3.00 to 3.32 Å", "nearest_other_atom_there": "Ru at 3.58 Å", "nearest_Sr_there_had_they_not_moved": "2.01 to 2.87 Å", "nearest_Sr_when_it_is_on_its_lattice_site": "5 at 2.47 to 2.77 Å"}, "by_the_learned_potential_alone": {"barrier_in_all_three_directions_without_size_correction_eV": null, "energies_along_the_limiting_hop_without_size_correction_eV": [0.84, 0.93, 1.06, 2.25, 2.68, 2.14, 1.07, 0.91, 0.84], "limiting_hop_bows_by_Å": 0.6}}, "structure": {"origin_choice": 2, "cell": {"a": 5.531, "b": 20.583, "c": 5.532}, "sites": [["Sr", "4a", 0, 0.25, 0.25], ["Sr", "8f", 0, 0.0644, 0.25], ["Ru", "8f", 0, 0.6531, 0.25], ["O", "4b", 0, 0.25, 0.75], ["O", "8f", 0, 0.5555, 0.25], ["O", "16i", 0.2144, 0.154, 0.0358]], "relaxed_in": "r²SCAN", "starting_structure": "a calculated one from the Materials Project"}, "ground_state": {"method": "r²SCAN", "program": "dft", "energy_above_hull_meV_per_atom": 0, "magnetic_order": "ferromagnetic", "kind_of_order_is_decided_in_this_method": false}, "notes_on_the_results": {"notes": ["As the potential relaxes it in this supercell, without DFT, the vacancy is lowest at O3. It is 0.42 eV higher at O1 and 0.83 eV higher at O2.", "The path also needs 2 other kinds of hop, with lower saddles, which this calculation left to the potential.", "The barrier isn't corrected for the strain between the defect and its periodic copies, which is often worth 0.1 eV. The potential's correction, from a cell of 192 atoms (11.1 Å), wasn't applied, since its energies shift there against each other by up to 0.23 eV, which is more than strain would explain, so the cell's size may matter more than usual.", "The supercell's net moment is 32.2 μB with the vacancy at rest, and 30.0 at the saddle. Each was started from one pattern of spins, and other states of the spins or orbitals, which weren't searched, could shift the barrier.", "On the potential's vacancy and saddle, r²SCAN found forces of 0.12 eV/Å (rms). Relaxing them in r²SCAN moved atoms by up to 0.10 Å. That took 1 step for the vacancy and 1 step for the saddle.", "Of 24 candidate hops, the potential has a finished band for 10. With no correction for the cell's size, it has the limiting hop's top at 2.68 eV. The lowest hops that this calculation left to the potential are one from O3 to O1, of 2.79 Å, with its top at 1.46 eV; another from O3 to O1, of 2.79 Å, at 1.48 eV; one from O3 to O2, of 2.83 Å, at 1.49 eV. Those with no finished band include one from O3 to O3, of 3.95 Å in the ac plane, whose roughly relaxed middle lies at 2.81 eV.", "The easiest path, which crosses the crystal in the ac plane, takes 1.84 eV, by a calculation that rests partly on structures which only the potential relaxed.", "The potential's own barrier has no value, since the vacancy's forms shift against each other by 0.18 eV between supercells of 96 and 192 atoms. Taken as they stand, its energies give 2.68 eV in this supercell. PET-OMat takes no spins as input, and learned mostly from parallel ones.", "The remaining notes are on the crystal's structure and ground state.", "The magnetic order is undecided, since the lowest states are too close to rank with confidence.", "The ground state leaves out spin–orbit coupling, which is strong on Ru, and can change or remove the moments, and with them the order and any gap."]}, "run_times": {"this_property": ["The learned potential PET-OMat, relaxations and nudged elastic bands for a vacancy's hops, then single points of the smaller cell in MACE-MPA-0 (95 atoms, at least 10 paths, minima and saddles relaxed again with 191 atoms): 20 min on 16 vCPUs (AMD EPYC).", "The learned potential PET-OMat, finite-difference Hessian to precondition DFT's steps, 4 runs (95 atoms): 54 s to 1.7 min each on 4 vCPUs, summing to 4.9 min.", "r²SCAN single point, 10 runs (95 atoms, 50 k-points, spin-polarised): 5.2 to 13 min each on 16 vCPUs (AMD EPYC), summing to 82 min.", "Together these used 28 vCPU-hours."]}}